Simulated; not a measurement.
{"material": "amorphous Nb₇₆Hf₂₄ oxide", "nominal_atomic_percent": {"Hf": 7.1, "Nb": 22.49, "O": 70.41}, "how_its_cells_were_made": "The learned potential PET-MAD-S 1.6 cooled 6 melts of about 98 atoms (starting temperature 3500 to 4000 K) at 78 to 89 K/ps, with its pressure corrected to DFT's, to 45% of their starting temperature, and then to 300 K in a few ps. VASP, in r²SCAN+rVV10 without spin, then relaxed each glass's atoms and volume at 0 K. Springs kept the hot anions from pairing. So fast a quench leaves more disorder than a real glass has, and the composition may really crystallise or unmix.", "cells": 6, "density": {"method": "The volume that VASP's r²SCAN+rVV10 gave after the learned potential's quench.", "known_error": "It was 4% from the measured density (root mean square) in 45 oxide glasses and dense films.", "g_per_cm3": 5.23}, "thermal_conductivity": {"method": "Calculated by the harmonic theory of Allen and Feldman, in r²SCAN+rVV10 without spin, by our plane-wave PAW DFT code. That relaxed each cell's atoms again at its volume, to 0.003 eV/Å, and found its force constants by perturbation theory, at 500 eV and Γ. They were interpolated to 4×4×4 wavevectors, with the long-ranged forces of the Born charges. A mode's diffusivity sums its couplings to the others by the heat flux, and we gave that sum's delta function a Gaussian's standard deviation of 1.1 to 1.2 meV, which is four spacings of the lower half of the modes. The modes have Bose–Einstein statistics, and the structure is frozen at every temperature. Anharmonicity, the long free paths of sound waves, any electrons' heat and a film's interfaces are left out.", "known_error": "It usually reads low, and it failed its check on films. For about 55 bulk oxide glasses at room temperature, it gave a median 0.8 of the measured value, and 0.65 to 1.1 for eight in ten. About a quarter of those were measured as diffusivities, which we multiplied by our own heat capacities. For 19 oxide and nitride films the median was 0.8 too, but that range was 0.5 to 1.6, and it predicted the changes between one laboratory's films no better than assuming none. In–Zn and In–Ga–Zn oxides read 0.45 to 0.75, and no oxide of Hf or Zr could be checked. Other temperatures are nearly unchecked, and the cold values can be much lower still, as Si₃N₄'s was at 100 K.", "numerical_tests": "In tests on three to fourteen oxide cells each, other k-points, a higher cutoff or HSE06 moved the value at 300 K by under 2%. Twice the atoms moved Al₂O₃'s by 2%, and SiO₂'s by −1 ± 8%. VASP's force constants, with our own sum, agreed within 3% in two cells.", "cautions": ["Some of these results are doubtful; see the notes after them."], "at_300_k_w_per_m_k": 0.722, "its_standard_error_over_the_cells": 0.03, "by_cell_at_300_k_w_per_m_k": {"1": 0.729, "2": 0.74, "3": 0.629, "4": 0.734, "5": 0.677, "6": 0.825}, "thermal_diffusivity_at_300_k_mm2_per_s": 0.335, "by_temperature_w_per_m_k": {"100 K": 0.363, "150 K": 0.498, "200 K": 0.596, "250 K": 0.668, "300 K": 0.722, "400 K": 0.792, "500 K": 0.833, "600 K": 0.859}, "notes_on_the_results": {"cautions": ["In cell 3, some interpolated modes away from Γ are imaginary, and are left out."]}}, "minimum_thermal_conductivity": {"method": "Cahill and Pohl's formula, for comparison, with the speeds of sound from Voigt's averages of VASP's r²SCAN+rVV10 elastic constants. For those a learned potential proposed how the ions follow a strain.", "known_error": "For about 75 oxides and nitrides, the value at 300 K was a median 1.0 times the measured one, and 0.7 to 1.6 for eight in ten. Such cells' Young's moduli average about a fifth under the measured ones, so the speeds are probably a tenth low.", "longitudinal_and_transverse_speeds_km_per_s": [4.59, 2.47], "at_300_k_w_per_m_k": 0.83, "at_high_temperature_w_per_m_k": 0.9}, "thermodynamics": {"method": "Our harmonic sums over the same r²SCAN+rVV10 modes of our DFT code, at constant volume.", "known_error": "They weren't checked against measurements. They leave out anharmonicity, expansion, the glass transition and the configurational entropy.", "heat_capacity_j_per_g_k": {"100 K": 0.172, "150 K": 0.258, "200 K": 0.325, "250 K": 0.375, "300 K": 0.412, "400 K": 0.461, "500 K": 0.49, "600 K": 0.508}, "vibrational_entropy_at_300_k_j_per_k_and_mole_of_atoms": 19.7, "zero_point_energy_mev_per_atom": 71.2}, "vibrations": {"method": "Our sums over the same harmonic r²SCAN+rVV10 modes and Allen–Feldman diffusivities of our DFT code, with the cells pooled. A participation ratio is 1 where all atoms share a mode's energy equally.", "known_error": "They weren't checked against measurements. In four cells of various glasses, VASP's wavenumbers agreed within about 5 cm⁻¹ (root mean square). So small a cell describes the lowest band poorly, and overstates a localised mode's participation ratio.", "columns": ["per cent of the modes", "their mean diffusivity in mm²/s", "per cent of the conductivity at 300 K", "their mean participation ratio at Γ", "per cent of the infrared intensity at Γ, by the Born charges of every cell"], "by_wavenumber_per_cm": {"0 to 50": [2.1, 0.794, 6.7, 0.19, 0.1], "50 to 100": [7.2, 0.496, 14.2, 0.28, 0.7], "100 to 150": [8.6, 0.4, 13.4, 0.35, 1.7], "150 to 200": [9.0, 0.342, 11.6, 0.43, 3.4], "200 to 250": [9.2, 0.328, 11.0, 0.43, 5.5], "250 to 300": [8.5, 0.309, 9.2, 0.42, 7.2], "300 to 350": [7.4, 0.284, 6.9, 0.4, 7.5], "350 to 400": [6.8, 0.258, 5.5, 0.36, 7.2], "400 to 450": [6.7, 0.23, 4.4, 0.31, 7.2], "450 to 500": [5.7, 0.238, 3.6, 0.27, 9.1], "500 to 550": [4.9, 0.227, 2.7, 0.23, 9.4], "550 to 600": [4.1, 0.239, 2.2, 0.21, 9.5], "600 to 650": [3.9, 0.27, 2.1, 0.23, 9.8], "650 to 700": [4.0, 0.268, 1.9, 0.23, 9.5], "700 to 750": [2.4, 0.244, 0.9, 0.23, 4.5], "750 to 800": [2.0, 0.382, 1.1, 0.23, 2.0], "800 to 850": [2.3, 0.379, 1.1, 0.24, 2.2], "850 to 900": [2.7, 0.316, 0.9, 0.2, 1.9], "900 to 950": [2.0, 0.222, 0.4, 0.14, 1.1], "950 to 1000": [0.8, 0.066, 0.0, 0.07, 0.4]}}, "dielectric_response": {"method": "Perturbation theory in r²SCAN+rVV10 by our DFT code, on a shifted 2×2×2 mesh, with the ions' part from the harmonic modes at Γ. One soft mode can dominate that part in a cell, so these are medians over every cell.", "known_error": "These weren't themselves checked against measurements. In 356 oxide cells both constants were a median 2% above those of a method in VASP, whose static constant erred by about 25% against measured oxides. That one was 1.6 to 1.8 times too high for five of nine films with much La or Zr, and only 0.4 to 0.6 of the four highest measured constants, those of Nb₂O₅, SrTa₂O₆, LaLuO₃ and a bismuth borate.", "electronic_dielectric_constant": 4.43, "static_dielectric_constant": 21.4, "mean_born_charges_e": {"Hf": 5.51, "Nb": 6.04, "O": -2.48}}, "run_times": ["r²SCAN+rVV10 relaxation, perturbation theory with a field and Allen–Feldman sums in our DFT code, 6 runs (98 atoms): 559 to 797 s each on 16 vCPUs (AMD EPYC)."]}